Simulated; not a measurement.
{"subject": "A step of wet etching: the Ga–P bond of Ga(OH)₂(H₂O)–PH₂, attacked in water by OH⁻, with no further water molecules", "context": "The cluster is a free molecule that stands for one site of GaP, with no lattice to hold it. A metal starts with at most four neighbours here, fewer than it has in many solids, and so may react far more easily than its film. Its levels include its uptake of water, which is taken to be fast, so they aren't like for like with a nonmetal's. It can take up only the case's own few waters, which it shares with any second metal, so it may still have too few. The etchant is met in TMAH, KOH and ammonia baths. Clusters and etchants are crossed systematically, so this needn't be a workable etch, and one step's rate isn't a film's etch rate.", "cluster_smiles": "[OH][Ga:1]([OH])(<-[OH2])[PH2:2]", "etchant_smiles": "[OH-:3]", "numbered_atoms": "1 is the centre, 2 leaves it, and 3 or an atom like it attacks. Protons on N, O, S and halogens are free to move, so the names are of the starting forms.", "total_charge": -1, "method": {"search": "A learned potential (OrbMol-v2), with a correction for the solvent that we fitted to DFT, searched at random for the complexes, intermediates and saddles, with protons passing directly or by way of the other molecules. It kept only paths on which the named etchant breaks the named bond, though a water may bind the centre too, and which leave the cluster's other bonds whole. So an attack by another of the molecules, on another bond or on a capping group may be faster. Most of that search ran on a quicker network that we taught to copy the potential, which then refined the lowest. A second search tried more of the waters on each metal, and other ways of sharing them and their protons, at the minima and saddles of the likelier paths, and a third did so again at those that then seemed to decide the barrier. DFT converged those that seemed clearly lower, and ωB97M-V chose among them. B3LYP-D4 binds each of a metal's ligands about 10 kJ/mol more weakly than ωB97M-V. That, and its liking for H₃O⁺, were then allowed for in choosing those forms, the paths and the side wells. All structures are closed shells, so no path by way of radicals, or of the solid's own electrons and holes, was searched.", "structures_and_vibrations": "B3LYP-D4 in PySCF, in a C-PCM continuum of water with SMD's radii (but at least 2 Å for metals), then converged the lowest candidates, followed each saddle downhill to both its ends by relaxations in short steps, and gave the vibrations, by differences of its forces. Its basis is def2-SVP on H to F, and def2-TZVP on heavier atoms without the main groups' f functions, with diffuse functions on N, chalcogens and halogens. Every structure, vibration and energy here is from DFT or beyond. ", "energies": "Final energies are single points by PySCF, in the def2-TZVPD basis with density fitting, in SMD's continuum of water at 25 °C, with SMD18's radii for Br and I and at least 2 Å for each metal. Elements past Kr have def2's scalar-relativistic core potentials, and there is no other relativity, no spin–orbit coupling and no counterpoise correction. The second continuum is C-PCM, with 1.2 times the van der Waals radii (1.32 Å for H, and at least 2.4 Å for metals) and no surface tensions. The values in a vacuum are on the same structures. There most ions with two or more negative charges don't bind their last electrons, which only the basis holds in. CCSD(T) is a composite estimate of its basis limit in a vacuum, with ωB97M-V's solvation energy added: Hartree–Fock in quadruple zeta, MP2's correlation extrapolated from triple and quadruple zeta (both by PySCF), and Psi4's DLPNO-CCSD(T) less its local MP2 in triple zeta, with its normal cut-offs, but for a tight one on pairs and looser ones on triples. The bases are jun-cc-pV(n+d)Z for H, B to F and Al to Cl, cc-pwCVnZ for the d block, and aug-cc-pwCVnZ less its highest diffuse shell for the heavier p block, with core potentials from Cu on. The d block's outer cores and the heavier p block's d shells are correlated, and other cores are frozen. On 14 small reactions of ours, the local approximation was 0.014 eV (0.6% of their mean size) from canonical CCSD(T) on average, and at most 0.04 eV (3%), and bound every complex a little too weakly.", "charges_and_bond_orders": "Charges, Wiberg's bond orders (both in intrinsic atomic orbitals) and frontier levels are ωB97M-V's in SMD. Atoms are numbered by their lines in that point's own structure, and angles are in degrees.", "free_energies": "A free energy adds to each method's energy the zero-point and thermal terms of a rigid rotor and harmonic oscillator, with Grimme's free-rotor entropy for soft modes, at 1 mol/L. Each state is the lowest arrangement that was found for it, with no symmetry number or entropy of conformers, so values are for one bond. Changes of conformer and of hydrogen bonds, the moves of protons away from an intermediate's centre or within the reactants' and products' complexes, and a metal's uptake of water are all taken to be fast.", "barriers_and_rates": "The barrier is the largest rise in free energy along the path, from the separate reactants, their complex, or any intermediate that is reached before that rise's top. B3LYP-D4, with estimated thermal terms, judges which minima off the path are so reached. But where such a minimum seemed deep enough to raise the barrier, and its way in lay within about 30 kJ/mol of that top, ωB97M-V at 25 °C settles it for all methods. Every method's barrier is along the path that is lowest by ωB97M-V, which needn't be its own lowest. Rates are Eyring's, with no tunnelling or recrossing. The continuum is that of pure water at 25 °C at every temperature, which is a rough stand-in for a hot or concentrated bath, and its own entropy is counted in the energy. Bringing molecules together costs a gas's entropy here, so a barrier from the separate reactants probably grows too fast with temperature, by roughly 15 kJ/mol in 100 K, and these rates give no reliable activation energy."}, "known_errors": "These calculations missed their check against measurements, in every method. On 31 measured rates of molecules in water, ωB97M-V's barriers are 13 kJ/mol (17%) off on average, which is over a hundredfold in rate. It orders 49 of 53 clearly different pairs of molecules' rates rightly, but its differences are about as far off as the measured ones are large. Against 19 etch rates of Si, Ge and their compounds, each taken as one site's barrier, it's 27 kJ/mol (30%) off, and orders only 16 of 21 clear pairs rightly, so it doesn't predict selectivities. Its 22 activation energies are 30 kJ/mol (51%) too low on average. No molecule tested an oxidation, fluoride's attack on Si, or any bond of Si or Ge but Si–O, and nothing tested HfO₂, ZrO₂, a low-k film or any III–V compound but AlN. For metals, ωB97M-V's barriers are 15 kJ/mol (29%) too low on average for eight exchanges on dissolved Al and Ga. Against nine etch rates of metals' oxides they are 44 (54%) too low, and order only 8 of 14 clear pairs rightly. The continuum alone hydrates a small ion too weakly, so with few waters the separate reactants lie too high, by tens of kJ/mol where there are none, and the levels above them are too low. The barrier can still be much higher, with so little water to carry a proton or hydrate the group that leaves. Water's own path also runs in such a bath, so a barrier above water's doesn't mean that this etchant slows the step. In our own tests, three new searches in place of the one, with an earlier and less thorough way of following them up, moved 102 barriers by 4 kJ/mol (6%) on average, 13 of them by over 10, and by at most 26. Converging and vibrating the structures again in a triple-zeta basis on every atom moved 21 smaller cases' barriers by 1.2 kJ/mol (1.4%) on average, and by at most 4. The forces leave out the grid's response. Adding it, on a finer grid, moved 34 structures' free energies by 0.3 kJ/mol on average (0.4% of a typical barrier), and by at most 3.", "separate_reactants": {"about": "The zero of every level is the cluster alone at 1 mol/L, and the etchant together with its waters at 1 mol/L, each in the continuum. Its metal has taken up no more water there, so the other levels include any that it then binds.", "cluster": {"centre": "Ga2", "centre's_charge": 1.12, "centre's_neighbours": [{"atoms": "Ga2–P5", "group": "PH₂, which leaves", "length_ang": 2.334, "bond_order": 0.93, "charge": -0.23}, {"atoms": "Ga2–O1", "group": "OH", "length_ang": 1.851, "bond_order": 0.69, "charge": -0.94, "hydrogen_bonds_accepted": 0, "angle_from_the_leaving_atom": 122}, {"atoms": "Ga2–O3", "group": "OH", "length_ang": 1.849, "bond_order": 0.69, "charge": -0.94, "hydrogen_bonds_accepted": 0, "angle_from_the_leaving_atom": 123}, {"atoms": "Ga2–O4", "group": "OH₂", "length_ang": 2.085, "bond_order": 0.33, "charge": -0.68, "hydrogen_bonds_accepted": 0, "angle_from_the_leaving_atom": 106}], "highest_filled_eV": -9.185, "lowest_empty_eV": 0.52}, "etchant_with_its_waters": {"molecules": "OH⁻", "highest_filled_eV": -9.125}}, "mechanism": "hydrolysis, in which the metal's uptake of water isn't counted as a step of its own", "lowest_path_found": [{"point": "the reactants' complex", "molecules": "GaH₅PO₃⁻ + H₂O", "free_energy_at_25_C_kJ_per_mol": {"ωB97M-V": -93.9, "PBE0-D3(BJ)": -97.9, "r²SCAN-D4": -102.8, "LC-ωPBE-D3(BJ)": -93.4, "CCSD(T)": -95.9, "ωB97M-V in C-PCM": -132.6}, "energy_without_thermal_terms_by_ωB97M-V_kJ_per_mol": -131.4, "centre": "Ga2", "centre's_charge": 1.09, "centre's_neighbours": [{"atoms": "Ga2–P5", "group": "PH₂, which leaves", "length_ang": 2.362, "bond_order": 0.87, "charge": -0.28}, {"atoms": "Ga2–O1", "group": "OH", "length_ang": 1.878, "bond_order": 0.64, "charge": -0.96, "hydrogen_bonds_accepted": 0, "angle_from_the_leaving_atom": 116}, {"atoms": "Ga2–O3", "group": "OH", "length_ang": 1.895, "bond_order": 0.6, "charge": -0.93, "hydrogen_bonds_accepted": 1, "angle_from_the_leaving_atom": 113}, {"atoms": "Ga2–O4", "group": "OH", "length_ang": 1.902, "bond_order": 0.59, "charge": -0.93, "hydrogen_bonds_accepted": 1, "angle_from_the_leaving_atom": 115}]}, {"point": "saddle 1", "what": "Between the two ends of its descents, Ga2–O4 forms, Ga2–P5 breaks and H9 moves from O4 to P5.", "unstable_mode_per_cm": "164i", "that_mode_mostly_changes": ["P5–H9", "Ga2–P5"], "free_energy_at_25_C_kJ_per_mol": {"ωB97M-V": 0.6, "PBE0-D3(BJ)": -1.3, "r²SCAN-D4": -8.7, "LC-ωPBE-D3(BJ)": 7.4, "CCSD(T)": 3.9, "ωB97M-V in C-PCM": -34.3}, "energy_without_thermal_terms_by_ωB97M-V_kJ_per_mol": -32.7, "centre": "Ga2", "centre's_charge": 1.26, "centre's_neighbours": [{"atoms": "Ga2–P5", "group": "PH₂, which leaves", "length_ang": 3.161, "bond_order": 0.28, "charge": -0.62}, {"atoms": "Ga2–O1", "group": "OH", "length_ang": 1.852, "bond_order": 0.67, "charge": -0.95, "hydrogen_bonds_accepted": 0, "angle_from_the_leaving_atom": 84}, {"atoms": "Ga2–O3", "group": "OH", "length_ang": 1.867, "bond_order": 0.65, "charge": -0.96, "hydrogen_bonds_accepted": 0, "angle_from_the_leaving_atom": 168}, {"atoms": "Ga2–O4", "group": "OH₂", "length_ang": 2.042, "bond_order": 0.34, "charge": -0.69, "hydrogen_bonds_accepted": 0, "angle_from_the_leaving_atom": 72}, {"atoms": "Ga2–O6", "group": "OH", "length_ang": 1.85, "bond_order": 0.67, "charge": -0.95, "hydrogen_bonds_accepted": 0, "angle_from_the_leaving_atom": 81}], "other_changing_bonds": [{"atoms": "P5–H9", "length_ang": 2.347, "bond_order": 0.09}]}, {"point": "the products' complex", "molecules": "GaH₄O₄⁻ + H₃P", "free_energy_at_25_C_kJ_per_mol": {"ωB97M-V": -105.9, "PBE0-D3(BJ)": -97.9, "r²SCAN-D4": -108.9, "LC-ωPBE-D3(BJ)": -105.1, "CCSD(T)": -107.3, "ωB97M-V in C-PCM": -137.8}, "energy_without_thermal_terms_by_ωB97M-V_kJ_per_mol": -128.0, "centre": "Ga2", "centre's_charge": 1.31, "centre's_neighbours": [{"atoms": "Ga2–P5", "group": "PH₃, which leaves", "length_ang": 3.989, "bond_order": 0, "charge": 0.04}, {"atoms": "Ga2–O1", "group": "OH", "length_ang": 1.868, "bond_order": 0.65, "charge": -0.96, "hydrogen_bonds_accepted": 0}, {"atoms": "Ga2–O3", "group": "OH", "length_ang": 1.866, "bond_order": 0.64, "charge": -0.97, "hydrogen_bonds_accepted": 0}, {"atoms": "Ga2–O4", "group": "OH", "length_ang": 1.868, "bond_order": 0.64, "charge": -0.97, "hydrogen_bonds_accepted": 0}, {"atoms": "Ga2–O6", "group": "OH", "length_ang": 1.868, "bond_order": 0.64, "charge": -0.97, "hydrogen_bonds_accepted": 0}]}], "barrier": {"at_25_C_kJ_per_mol": {"ωB97M-V": 94.5, "PBE0-D3(BJ)": 96.6, "r²SCAN-D4": 94.1, "LC-ωPBE-D3(BJ)": 100.9, "CCSD(T)": 99.8, "ωB97M-V in C-PCM": 98.3}, "range_over_the_methods_kJ_per_mol": 6.8, "that_range_as_percent_of_ωB97M-V's_barrier": 7, "by_ωB97M-V_it_runs": "from the reactants' complex to saddle 1", "its_parts_by_ωB97M-V_kJ_per_mol": {"energy_in_a_vacuum": 113.2, "the_continuum": -14.5, "zero_point_energy": -4.7, "thermal_enthalpy": -0.6, "minus_T_times_entropy": 1.0}, "the_same_rise_by_the_structures'_B3LYP-D4_kJ_per_mol": 111.7}, "rates": [{"celsius": 25, "barrier_by_ωB97M-V_kJ_per_mol": 94.5, "log10_of_the_rate_per_second_with_1_mol_per_L_of_etchant": {"ωB97M-V": -3.8, "PBE0-D3(BJ)": -4.1, "r²SCAN-D4": -3.7, "LC-ωPBE-D3(BJ)": -4.9, "CCSD(T)": -4.7, "ωB97M-V in C-PCM": -4.4}}, {"celsius": 80, "barrier_by_ωB97M-V_kJ_per_mol": 94.6, "log10_of_the_rate_per_second_with_1_mol_per_L_of_etchant": {"ωB97M-V": -1.1, "PBE0-D3(BJ)": -1.4, "r²SCAN-D4": -1.1, "LC-ωPBE-D3(BJ)": -2.1, "CCSD(T)": -1.9, "ωB97M-V in C-PCM": -1.7}}], "another_path": {"mechanism": "hydrolysis, in which the metal's uptake of water isn't counted as a step of its own", "points": ["the reactants' complex", {"point": "saddle 2", "what": "Between the two ends of its descents, H9 moves from O6 to P5.", "unstable_mode_per_cm": "324i", "that_mode_mostly_changes": ["O6–H9"], "free_energy_at_25_C_kJ_per_mol": {"ωB97M-V": 31.6, "PBE0-D3(BJ)": 18.1, "r²SCAN-D4": 9.1, "LC-ωPBE-D3(BJ)": 19.4, "CCSD(T)": 29.7, "ωB97M-V in C-PCM": 8.4}, "energy_without_thermal_terms_by_ωB97M-V_kJ_per_mol": 5.1, "centre": "Ga2", "centre's_charge": 1.18, "centre's_neighbours": [{"atoms": "Ga2–P5", "group": "PH₃, which leaves", "length_ang": 2.416, "bond_order": 0.65, "charge": 0.14}, {"atoms": "Ga2–O1", "group": "OH", "length_ang": 1.855, "bond_order": 0.69, "charge": -1.0, "hydrogen_bonds_accepted": 0, "angle_from_the_leaving_atom": 99}, {"atoms": "Ga2–O3", "group": "OH", "length_ang": 1.856, "bond_order": 0.67, "charge": -0.95, "hydrogen_bonds_accepted": 0, "angle_from_the_leaving_atom": 113}, {"atoms": "Ga2–O4", "group": "OH", "length_ang": 1.856, "bond_order": 0.67, "charge": -0.95, "hydrogen_bonds_accepted": 0, "angle_from_the_leaving_atom": 113}], "other_changing_bonds": [{"atoms": "P5–H9", "length_ang": 1.486, "bond_order": 0.82}, {"atoms": "O6–H9", "length_ang": 1.65, "bond_order": 0.15}]}, {"point": "intermediate 1", "what": "an intermediate with the bond whole, and no new group other than water on the metal", "molecules": "GaH₆PO₃ + OH⁻", "free_energy_at_25_C_kJ_per_mol": {"ωB97M-V": 10.6, "PBE0-D3(BJ)": 5.4, "r²SCAN-D4": -3.9, "LC-ωPBE-D3(BJ)": 0.0, "CCSD(T)": 9.1, "ωB97M-V in C-PCM": -4.5}, "energy_without_thermal_terms_by_ωB97M-V_kJ_per_mol": -14.2, "centre": "Ga2", "centre's_charge": 1.2, "centre's_neighbours": [{"atoms": "Ga2–P5", "group": "PH₃, which leaves", "length_ang": 2.467, "bond_order": 0.58, "charge": 0.27}, {"atoms": "Ga2–O1", "group": "OH", "length_ang": 1.825, "bond_order": 0.75, "charge": -1.0, "hydrogen_bonds_accepted": 0, "angle_from_the_leaving_atom": 106}, {"atoms": "Ga2–O3", "group": "OH", "length_ang": 1.853, "bond_order": 0.67, "charge": -0.95, "hydrogen_bonds_accepted": 0, "angle_from_the_leaving_atom": 106}, {"atoms": "Ga2–O4", "group": "OH", "length_ang": 1.854, "bond_order": 0.66, "charge": -0.95, "hydrogen_bonds_accepted": 0, "angle_from_the_leaving_atom": 105}], "imaginary_modes_counted_as_real_per_cm": ["65i"]}, {"point": "saddle 3", "what": "Between the two ends of its descents, Ga2–O6 forms and Ga2–P5 breaks.", "unstable_mode_per_cm": "55i", "that_mode_mostly_changes": ["Ga2–O6"], "free_energy_at_25_C_kJ_per_mol": {"ωB97M-V": 20.8, "PBE0-D3(BJ)": 21.1, "r²SCAN-D4": 9.0, "LC-ωPBE-D3(BJ)": 14.7, "CCSD(T)": 23.1, "ωB97M-V in C-PCM": -1.9}, "energy_without_thermal_terms_by_ωB97M-V_kJ_per_mol": -13.2, "centre": "Ga2", "centre's_charge": 1.18, "centre's_neighbours": [{"atoms": "Ga2–P5", "group": "PH₃, which leaves", "length_ang": 2.456, "bond_order": 0.57, "charge": 0.28}, {"atoms": "Ga2–O1", "group": "OH", "length_ang": 1.851, "bond_order": 0.67, "charge": -0.98, "hydrogen_bonds_accepted": 0, "angle_from_the_leaving_atom": 106}, {"atoms": "Ga2–O3", "group": "OH", "length_ang": 1.858, "bond_order": 0.67, "charge": -0.95, "hydrogen_bonds_accepted": 0, "angle_from_the_leaving_atom": 108}, {"atoms": "Ga2–O4", "group": "OH", "length_ang": 1.854, "bond_order": 0.66, "charge": -0.98, "hydrogen_bonds_accepted": 0, "angle_from_the_leaving_atom": 105}, {"atoms": "Ga2–O6", "group": "OH", "length_ang": 2.765, "bond_order": 0.12, "charge": -1.13, "hydrogen_bonds_accepted": 2, "angle_from_the_leaving_atom": 74}]}, "the products' complex"], "barrier_at_25_C_kJ_per_mol": {"ωB97M-V": 125.5, "PBE0-D3(BJ)": 119.0, "r²SCAN-D4": 111.9, "LC-ωPBE-D3(BJ)": 112.8, "CCSD(T)": 125.6, "ωB97M-V in C-PCM": 140.9}}, "net_reaction": {"about": "That bond's reaction with the neutral reagent, between separate molecules in the continuum with no explicit water, each at 1 mol/L but for water, which is pure. Against eight measured equilibria, ωB97M-V's net reactions are 28 kJ/mol (109%) too favourable for the four in which HF replaces a borate's OH, and 6 (47%) off on average for the rest.", "smiles": "O + [OH][Ga]([OH])(<-[OH2])[PH2] >> P + [OH][Ga]([OH])([OH])<-[OH2]", "free_energy_at_25_C_kJ_per_mol": {"ωB97M-V": -19.5, "PBE0-D3(BJ)": -9.1, "r²SCAN-D4": -17.5, "LC-ωPBE-D3(BJ)": -17.4, "CCSD(T)": -17.9, "ωB97M-V in C-PCM": -21.0}, "energy_without_thermal_terms_by_ωB97M-V_kJ_per_mol": -0.2}, "other_saddles_or_held_points": {"about": "These are the structures' own B3LYP-D4 energies, with no thermal terms, above the reactants' complex. None is on the paths above.", "list": [{"between": ["the products' complex", "an intermediate with the bond broken, and no new group other than water on the metal"], "is_a_saddle": true, "energy_kJ_per_mol": 126.2, "changing_bonds_ang": ["P–H 5.86"]}]}, "starts_in_the_search": 9273, "series": ["Ga(OH)₂(H₂O) bound to an element of group V, in which what changes is the group that leaves", "M(OH)₂(H₂O)–PH₂, in which what changes is the element M", "Ga(OH)₂(H₂O)–PH₂ with each etchant"], "structures_ang": {"the separate cluster": ["O -1.151 -0.376 1.801", "Ga -0.416 0.372 0.276", "O -0.012 2.095 0.812", "O 1.518 -0.405 0.326", "P -1.247 -0.120 -1.848", "H -1.547 -1.241 1.620", "H 0.282 2.644 0.070", "H 1.588 -1.322 0.006", "H 1.930 -0.399 1.209", "H -0.044 0.250 -2.509", "H -0.902 -1.498 -1.764"], "the reactants' complex": ["O 0.937 2.003 -0.744", "Ga 0.525 0.240 -0.244", "O 0.583 0.417 1.642", "O -1.305 0.043 -0.724", "P 1.966 -1.444 -1.059", "O -2.173 0.721 1.815", "H 0.836 2.126 -1.699", "H 0.906 -0.395 2.058", "H -2.134 0.473 0.862", "H -1.496 -0.874 -0.969", "H 1.412 -1.453 -2.370", "H 1.158 -2.521 -0.599", "H -1.214 0.663 2.033"], "saddle 1": ["O 1.436 0.920 -1.220", "Ga 0.958 -0.238 0.144", "O 2.219 -1.613 0.067", "O -0.657 -1.326 -0.472", "P -1.600 1.608 0.343", "O 1.008 0.118 1.959", "H 0.749 1.593 -1.337", "H 2.402 -1.870 -0.847", "H -1.355 -0.636 -0.298", "H -0.864 -2.097 0.087", "H -1.832 1.944 -1.025", "H -2.788 0.821 0.443", "H 0.324 0.776 2.156"], "the products' complex": ["O -0.128 -0.273 -3.171", "Ga 0.104 -0.121 -1.324", "O -1.295 -1.172 -0.676", "O 0.059 1.636 -0.694", "P -0.522 -0.072 2.615", "O 1.796 -0.665 -0.750", "H 0.583 0.178 -3.649", "H -1.334 -1.102 0.291", "H 1.978 -1.579 -1.010", "H -0.811 2.036 -0.839", "H -0.474 -0.297 4.017", "H -0.832 1.308 2.720", "H 0.875 0.124 2.471"], "saddle 2": ["O -0.568 1.607 0.603", "Ga -1.152 -0.141 0.399", "O -1.599 -0.989 1.989", "O -2.697 -0.323 -0.615", "P 0.801 -1.080 -0.670", "O 1.937 1.747 -0.544", "H 0.351 1.712 0.227", "H -0.882 -0.916 2.636", "H 1.651 0.136 -0.756", "H -2.618 0.150 -1.456", "H 0.630 -1.648 -1.945", "H 1.485 -2.084 0.036", "H 2.661 1.829 0.094"], "intermediate 1": ["O 0.794 0.203 -1.768", "Ga 1.173 -0.053 -0.001", "O 2.162 -1.555 0.448", "O 2.030 1.319 0.905", "P -1.006 -0.319 1.126", "O -1.774 0.312 -2.043", "H -0.227 0.269 -1.892", "H 1.892 -2.322 -0.078", "H -1.820 -1.377 0.691", "H 1.669 2.181 0.653", "H -0.917 -0.567 2.509", "H -1.877 0.782 1.083", "H -2.098 1.127 -1.633"], "saddle 3": ["O 1.980 0.778 0.534", "Ga 0.791 -0.623 0.309", "O 1.773 -2.044 -0.375", "O -0.243 -1.146 1.756", "P -0.804 0.102 -1.411", "O -0.538 1.565 1.354", "H 1.349 1.457 0.857", "H 1.235 -2.847 -0.432", "H -2.146 0.110 -0.993", "H -0.666 -0.281 1.951", "H -0.889 -0.597 -2.632", "H -0.618 1.423 -1.852", "H -1.224 2.103 0.935"]}, "run_times": ["search by a learned potential (OrbMol-v2) plus a model of solvation, 4 runs (11 to 13 atoms): 83 to 1,349 s each on 16 vCPUs (AMD EPYC, Intel Xeon).", "convergence of saddles, with the descents to their ends, by B3LYP-D4 in C-PCM water, in PySCF, 5 runs (13 atoms): 311 to 1,059 s each on 4 vCPUs (AMD EPYC, Intel Xeon).", "relaxation of the lowest candidates by B3LYP-D4 in C-PCM water, in PySCF, 9 runs (2 to 13 atoms): 13 to 238 s each on 4 vCPUs (AMD EPYC).", "vibrations by B3LYP-D4 in C-PCM water, in PySCF, 6 runs (13 atoms): 96 to 121 s each on 16 vCPUs (AMD EPYC).", "def2-TZVPD single points in PySCF, in four functionals in SMD water, and in ωB97M-V also in C-PCM and a vacuum, 13 runs (2 to 13 atoms): 11 to 392 s each on 4 vCPUs (AMD EPYC, Intel Xeon).", "vibrations by B3LYP-D4 in C-PCM water, in PySCF, 5 runs (2 to 11 atoms): 4 to 197 s each on 4 vCPUs (AMD EPYC).", "search by a learned potential (OrbMol-v2) plus a model of solvation, 4 runs (2 to 10 atoms): 10 to 220 s each on 4 vCPUs (AMD EPYC)."]}